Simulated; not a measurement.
{"reaction": "GeMe4 → GeMe3 + Me", "what": "Loss of Me from tetramethylgermane as a radical, in the gas", "ligands": {"Me": "methyl"}, "about": "Each species is calculated as one uncharged molecule in vacuum, in its lowest form found, whatever its form in a real solid, liquid or vapour. Molecules are chosen to fill series, and some have never been made.", "series": ["Loss of Me from MMe4 as a radical, in the gas", "Loss of X from GeMe3X as a radical, in the gas", "Loss of X from GeX4 as a radical, in the gas", "Loss of Me from GeMe3Z as a radical, in the gas", "Loss of Me from GeMeZ3 as a radical, in the gas", "Loss of Me from GeMeₙ(OH)₄₋ₙ as a radical, in the gas", "Loss of Me from GeMeₙF₄₋ₙ as a radical, in the gas", "Loss of Me from GeMeₙ(OMe)₄₋ₙ as a radical, in the gas", "Loss of Me from GeMeₙ(NH2)₄₋ₙ as a radical, in the gas", "Loss of Me from GeMeₙ(NMe2)₄₋ₙ as a radical, in the gas", "Loss of Me from GeMeₙCl₄₋ₙ as a radical, in the gas", "Loss of Me from GeMeₙH₄₋ₙ as a radical, in the gas", "Loss of Me from GeMeₙ as a radical, in the gas"], "method": {"program": "The DFT code, in Gaussian basis sets, with all electrons and scalar relativity (X2C).", "structures": "Shapes, conformers and spins were searched with the learned potential OrbMol-v2. The lowest few of each spin were then relaxed in PBE0-D3(BJ), which also gave the harmonic vibrations. That used x2c-TZVPPall on C and H, and the energies' basis on other atoms.", "energies": "Single points on those structures, each with a search for lower electronic states, in x2c-TZVPPall (quadruple zeta from K on) with added diffuse functions, and with no counterpoise correction. Open shells are unrestricted, and so is a singlet where that lowers it. Each species has the spin that is lowest in ωB97M-V, which is the main method. ωB97M(2) is a double hybrid.", "CCSD(T)": "On restricted Hartree–Fock orbitals, in x2c-TZVPPall, plus MP2's change on going to x2c-QZVPPall with added diffuse functions. Hf to Hg instead have cc-pwCVTZ-PP and cc-pwCVQZ-PP, with core potentials. The valence is correlated, with any shells just under it, and the rest is frozen. It isn't extrapolated to a complete basis.", "thermal_terms": "An ideal gas at 1 bar, of rigid rotors with PBE0-D3(BJ)'s unscaled harmonic vibrations. The entropy of modes under about 100 cm⁻¹ is damped by Grimme's formula. Only one conformer counts, so entropies and free energies of floppy molecules are rough. All the methods share these terms, and the spin–orbit shift.", "charges_and_bond_orders": "Intrinsic charges and spin populations come from the DFT code's own form of intrinsic atomic orbitals, and bond orders are Wiberg–Mayer indices in similar orbitals.", "spin_orbit_coupling": "Only degenerate radicals' first-order lowering is counted, from their PBE0 orbitals, or for a free atom from the DFT code's built-in PBE atom."}, "check_against_measurements": "On 36 measured main-group bond enthalpies (nearly all to H, halogens or alkyls, and none of them to Ga or In), ωB97M-V is off by a mean of 10 kJ/mol (3.1%), and passes the marks that were set beforehand. Its changes between like molecules are 18% off, and 40 of the 40 clear ones have the right sign. The other methods' mean errors are PBE0-D3(BJ) 4.7% on 39, r²SCAN-D4 5.4% on 39, ωB97M(2) 3.3%, CCSD(T) 3.3% on 38. Cases that the two ωB97M functionals were probably fitted to don't count for those.", "check_of_the_search": "Of 139 random reactions that were searched again, with 2.5 times the effort and other random starts, 0 of 263 species and 2 of 32 saddles came out over 4 kJ/mol lower. The largest fall in a barrier was 41 kJ/mol (13%). The reaction enthalpies moved by a mean of 0.1 kJ/mol (0.04%). That leaves out 1 whose repeat hadn't ended.", "products_less_reactants": {"enthalpy_at_298_K_kJ_per_mol": {"ωB97M-V": 337.6, "PBE0-D3(BJ)": 328.8, "r²SCAN-D4": 312.0, "ωB97M(2)": 344.4, "CCSD(T)": 340.0}, "agreement": "The 5 values agree on its sign. They span 32 kJ/mol, or 10% of ωB97M-V's.", "its_parts_kJ_per_mol": {"ωB97M-V electronic energy": 352.9, "spin–orbit shift": 0.0, "PBE0-D3(BJ) zero-point energy": -20.4, "heating to 298 K": 5.0}, "PBE0-D3(BJ)_entropy_at_298_K_J_per_mol_K": 173, "ωB97M-V_Gibbs_energy_at_1_bar_kJ_per_mol": {"298 K": 286, "500 K": 251, "700 K": 216}, "D3(BJ)_dispersion's_part_of_PBE0's_value_kJ_per_mol": 7.7}, "the_broken_bond_in_PBE0-D3(BJ)": {"ligand": "Me", "distances_Å": {"Ge–C": 1.952}, "bond_order": 0.91, "relaxed_force_constant_N_per_m": 257, "ligand's_intrinsic_charge_e": -0.26, "ligand's_Bader_charge_e": -0.4, "electronic_energy_to_part_the_unrelaxed_fragments_kJ_per_mol": 378, "their_relaxation_afterwards_kJ_per_mol": {"the rest": 0, "the ligand": -34}}, "ceilings_on_the_rate": {"method": "A rough ceiling, as no path was searched: the equilibrium constant, times the rate at which the two products would rejoin if every collision of hard spheres 5 Å across did so, and at most kT/h. A barrier to rejoining, a change of spin or the need to line up makes the real rate lower, perhaps by powers of ten. It's the forward rate alone, in the high-pressure limit, so a small molecule at a reactor's pressure can be far slower, and a surface far faster. The rates aren't checked against measurements, and an error of 10 kJ/mol changes one 8-fold at 300 °C. The methods share their entropies, whose error can be tenfold too, and isn't in the spread.", "200 °C": {"log10_of_the_rate_per_s": {"ωB97M-V": -18.2, "PBE0-D3(BJ)": -17.2, "r²SCAN-D4": -15.3, "ωB97M(2)": -18.9, "CCSD(T)": -18.4}, "spread_across_methods_in_powers_of_ten": 3.6, "in_ωB97M-V": {"set_by": "the products' parting", "ΔH_kJ_per_mol": 338, "log10_of_the_prefactor_of_exp(−ΔH/RT)_per_s": 19.1}}, "300 °C": {"log10_of_the_rate_per_s": {"ωB97M-V": -11.7, "PBE0-D3(BJ)": -10.9, "r²SCAN-D4": -9.4, "ωB97M(2)": -12.3, "CCSD(T)": -11.9}, "spread_across_methods_in_powers_of_ten": 3.0, "in_ωB97M-V": {"set_by": "the products' parting", "ΔH_kJ_per_mol": 337, "log10_of_the_prefactor_of_exp(−ΔH/RT)_per_s": 19.0}}, "400 °C": {"log10_of_the_rate_per_s": {"ωB97M-V": -7.2, "PBE0-D3(BJ)": -6.5, "r²SCAN-D4": -5.2, "ωB97M(2)": -7.7, "CCSD(T)": -7.4}, "spread_across_methods_in_powers_of_ten": 2.5, "in_ωB97M-V": {"set_by": "the products' parting", "ΔH_kJ_per_mol": 337, "log10_of_the_prefactor_of_exp(−ΔH/RT)_per_s": 19.0}}}, "species": [{"species": "GeMe4", "name": "tetramethylgermane", "formula": "C4H12Ge", "spin": "singlet", "starts_relaxed": {"by the learned potential": 16, "by DFT, until clearly higher": 1}, "in_PBE0-D3(BJ)": {"bonds_to_the_centre": [{"ligand": "Me", "count": 4, "distances_Å": {"Ge–C": 1.952}, "bond_order": 0.91, "relaxed_force_constant_N_per_m": 257, "ligand's_intrinsic_charge_e": -0.26}], "angles_degrees": {"C–Ge–C": [109]}, "centre's_charge_e": {"intrinsic": 1.03, "Bader": 1.61}, "dipole_moment_D": 0.0, "highest_filled_level_eV": -8.04, "orbital_gap_eV": 7.77, "zero_point_energy_kJ_per_mol": 383.7, "entropy_at_298_K_J_per_mol_K": 376, "strongest_harmonic_infrared_bands_[cm⁻¹,km/mol]": [[607, 85], [839, 205], [1258, 52], [3053, 42], [3143, 88]], "atoms_Å": "Ge 0.000 0.000 0.000; C -0.846 -1.378 1.094; H -1.859 -1.577 0.743; H -0.900 -1.059 2.136; H -0.277 -2.307 1.048; C -1.043 1.646 0.105; H -1.100 1.998 1.136; H -0.585 2.429 -0.500; H -2.059 1.482 -0.258; C 1.809 0.332 0.656; H 1.784 0.671 1.692; H 2.300 1.100 0.055; H 2.408 -0.578 0.606; C 0.081 -0.601 -1.855; H -0.921 -0.793 -2.240; H 0.662 -1.522 -1.935; H 0.551 0.157 -2.483"}}, {"species": "GeMe3", "name": "trimethylgermanium", "formula": "C3H9Ge", "spin": "doublet", "⟨S²⟩_in_ωB97M-V": 0.751, "starts_relaxed": {"by the learned potential": 16, "by DFT, until clearly higher": 1}, "in_PBE0-D3(BJ)": {"bonds_to_the_centre": [{"ligand": "Me", "count": 3, "distances_Å": {"Ge–C": 1.962}, "bond_order": 0.94, "relaxed_force_constant_N_per_m": 238, "ligand's_intrinsic_charge_e": -0.24}], "angles_degrees": {"C–Ge–C": [110]}, "centre's_charge_e": {"intrinsic": 0.71, "Bader": 1.12}, "centre's_intrinsic_spin_population": 0.85, "dipole_moment_D": 0.63, "highest_filled_level_eV": -5.24, "orbital_gap_eV": 3.33, "zero_point_energy_kJ_per_mol": 285.1, "entropy_at_298_K_J_per_mol_K": 354, "strongest_harmonic_infrared_bands_[cm⁻¹,km/mol]": [[592, 64], [840, 120], [3043, 33], [3132, 24], [3158, 20]], "atoms_Å": "Ge 0.000 0.000 0.000; C 1.305 0.403 -1.408; H 0.815 0.469 -2.379; H 1.784 1.363 -1.193; H 2.074 -0.368 -1.454; C -1.364 1.409 0.058; H -0.885 2.368 0.274; H -2.096 1.201 0.838; H -1.881 1.484 -0.898; C 0.912 -0.106 1.733; H 1.391 0.853 1.950; H 1.676 -0.882 1.718; H 0.201 -0.328 2.529"}}, {"species": "Me", "name": "methyl radical", "formula": "CH3", "smiles": "[CH3]", "spin": "doublet", "⟨S²⟩_in_ωB97M-V": 0.753}], "run_times": ["search over shapes, conformers and spins, with the learned potential OrbMol-v2, 3 runs (4 to 17 atoms): 14 to 58 s each on 4 vCPUs (AMD EPYC).", "PBE0-D3(BJ) relaxations and vibrations, in the DFT code (17 atoms): 48 s on 8 vCPUs (AMD EPYC).", "single points in four functionals, with PBE0's charges and bond orders, in the DFT code (17 atoms): 53 s on 8 vCPUs (AMD EPYC).", "PBE0-D3(BJ) relaxations and vibrations, in the DFT code, 2 runs (4 to 13 atoms): 14 to 67 s each on 4 vCPUs (AMD EPYC, Intel Xeon).", "single points in four functionals, with PBE0's charges and bond orders, in the DFT code, 2 runs (4 to 13 atoms): 15 to 63 s each on 4 vCPUs (AMD EPYC).", "CCSD(T) in a triple-zeta basis, and MP2 in a quadruple-zeta one, in the DFT code, 2 runs (13 to 17 atoms): 56 to 96 s each on 16 vCPUs (AMD EPYC).", "CCSD(T) in a triple-zeta basis, and MP2 in a quadruple-zeta one, in the DFT code (4 atoms): 4 s on 4 vCPUs (AMD EPYC).", "PBE0-D3(BJ) single points of the two unrelaxed fragments, in the DFT code (13 atoms): 4 s on 4 vCPUs (AMD EPYC)."]}